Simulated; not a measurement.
{"formula": "Rb2TeI6", "space_group": "Fm-3m", "property": "an insulator's quasiparticle gap, as photoemission measures it", "method": {"name": "G₀W₀, starting from the crystal as relaxed in r²SCAN+rVV10", "program": "dft", "settings": {"start": "PBE"}, "as_run": ["G₀W₀ from PBE, by the DFT code, on the structure that r²SCAN+rVV10 relaxed in the DFT code, with the screening's full dependence on frequency and without spin–orbit coupling or phonons."], "by_quantity": ["band gap, least direct gap: G₀W₀ from PBE"], "in_general": "One step of many-body perturbation theory corrects a starting functional's band edges for screened exchange and correlation. Excitons, phonons and spin–orbit coupling, which usually lower absorption edges, are left out. Started from r²SCAN it averaged 0.1 eV above 24 simple solids' measured gaps, and started from HSE06 0.3, scattering by 0.2. From r²SCAN, shallow filled d levels left gaps too narrow, by 1.4 eV in CuCl and 0.5 in ZnO, probably partly because our basis is incomplete. The DFT code calculates the quasiparticle levels. Our own scripts extrapolate them in plane waves and k-points, interpolate the corrections onto the crystal's denser bands, and for heavy atoms may estimate spin–orbit coupling from its effect in r²SCAN.", "caveats": ["One step of GW depends on its start. From PBE it usually leaves gaps too narrow, most with shallow filled d levels, or where it more than doubles PBE's gap."]}, "notes": ["G₀W₀ from PBE, by the DFT code, on the structure that r²SCAN+rVV10 relaxed in the DFT code, with the screening's full dependence on frequency and without spin–orbit coupling or phonons."], "caution": "Some of these results are doubtful; see the notes after them.", "structure": {"cell": {"a": 11.579}, "sites": [["Rb", "8c", 0.25, 0.25, 0.25], ["Te", "4a", 0, 0, 0], ["I", "24e", 0.2535, 0, 0]], "relaxed_in": "r²SCAN+rVV10", "starting_structure": "a calculated one from the Materials Cloud three-dimensional crystals database, as copied in the data set Massive Atomic Diversity"}, "values": {"band_gap_by_G₀W₀_from_PBE_in_eV": 2.0, "least_direct_gap_by_G₀W₀_from_PBE_in_eV": 2.51, "excess_of_the_least_direct_gap_over_the_band_gap_by_G₀W₀_from_PBE_in_eV": 0.5}, "notes_on_the_results": {"notes": ["Band gap by G₀W₀: 2.00 eV, indirect, from W to L. The least direct gap is 2.51 eV, at L. In r²SCAN+rVV10 the valence-band top lies elsewhere, at Γ. G₀W₀ puts the band there 0.20 eV below its own top.", "In PBE, G₀W₀'s two edge states lie 1.30 eV apart. With bare exact exchange in place of PBE's exchange and correlation they would lie 5.5 eV apart, so screening takes back 3.5 eV. The quasiparticles' weights Z are 0.74 at the top and 0.76 at the bottom.", "Convergence: 27 k-points, with the screening and the empty bands cut off at 100 eV, give an unconverged 2.09 eV. Extrapolating the mesh, from 16 and 27 points, changes that by −0.06 eV. Extrapolating the basis, by runs with harder PAW files and cutoffs of up to 260 eV on a coarser mesh, and by a remainder that is fitted to higher cutoffs in small cells, changes it by −0.03 eV. An edge lies between the mesh's points, where the correction is interpolated. The numerical error is about ±0.13 eV, mostly from carrying the basis's effect from the coarser mesh to the edge states.", "Spin–orbit coupling narrows r²SCAN's gap by 0.23 eV."], "on_the_method": {"caveats": ["An edge lies between the mesh's points, where the correction is interpolated. The numerical error is about ±0.13 eV, mostly from carrying the basis's effect from the coarser mesh to the edge states."], "uncertainty_of_the_calculation": {"band gap": "0.13 eV"}}}, "run_times": {"this_calculation": ["G₀W₀@PBE quasiparticle energies with their ground state, 4 runs (9 atoms): from 41 s (1 k-point, 949 bands, 100 eV screening cutoff) to 4.7 min (16 k-points, 949 bands, 100 eV screening cutoff) on 4 vCPUs, summing to 9.3 min.", "G₀W₀@PBE quasiparticle energies with their ground state, 2 runs (9 atoms): 3.9 min (3×3×3 k-mesh, 949 bands, 100 eV screening cutoff) and 6.5 min (1 k-point, 3,762 bands, 260 eV screening cutoff) on 16 vCPUs.", "r²SCAN+rVV10 single point with band energies (9 atoms, 3×3×3 k-mesh, bands at 4 k-points): 6 s on 4 vCPUs (AMD EPYC).", "r²SCAN single point, 2 runs (9 atoms): 5 s (3×3×3 k-mesh) and 7 s (5×5×5 k-mesh) on 4 vCPUs (AMD EPYC).", "r²SCAN single point with band energies, 2 runs (9 atoms, 3×3×3 k-mesh): 6 s (bands at 16 k-points) and 8 s (bands at 22 k-points) on 4 vCPUs (AMD EPYC).", "r²SCAN+SOC single point with band energies (9 atoms, 3×3×3 k-mesh, with a search for the band edges over many further k-points): 17 s on 16 vCPUs (Intel Xeon).", "Together these used 3.5 vCPU-hours."]}}